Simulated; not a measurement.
{"material": "amorphous SiO₂/largely crystalline HfO₂ with an oxide layer of 75% Ta and 25% Be", "family": "dipole layers between amorphous silica and largely crystalline hafnia", "design": {"dopant": "Ta", "codopant": "Be", "share": 25}, "added_cations_1e14_per_cm2": {"Be": 1.81, "Ta": 5.44}, "method": "Learned potentials made this structure. NEP89 quenched the two films, and PET-MAD relaxed them, and then, with every mass set to 25 u, melted the middle of the stack at 5000 K, held it at 3200 K for 4.5 ps, cooled it to 1400 K in 9 ps and then to 100 K, and relaxed it. r²SCAN at 500 eV (PAW, Γ point, dipole correction) then relaxed it for up to 12 steps, towards 0.12 eV/Å. Atoms tagged 0 stayed where the potentials put them, and those tagged 2 moved as one body. The undoped stacks' and crystalline oxides' values were calculated beforehand in the DFT code, with the same PAW files. A threshold shift is the vacuum step of a blank, which is the same stack with a layer of HfO₂, less this stack's.", "check_against_measurements": "This method missed its check: for six elements, differences between mean shifts were 0.32 V off, where 0.25 was allowed and predicting no change gives 0.44. That supports a large change's direction, and not its size. The other quantities are unchecked. No measured shift was compared for Be.", "limits": "There is no silicon channel, gate metal or fixed charge, and the layer was put at the interface by hand. The potentials have no explicit long-range electrostatics. PET-MAD's energies favour large dipoles more than r²SCAN's do, so it probably exaggerates differences between layers. The slab's free faces can set its gap. The melt's height is fixed by an assumed volume for each oxide, which the added thickness mostly repeats.", "note": "This is one small glass. Its step scatters from glass to glass by 0.6 to 1.2 V, depending on the layer, so only the mean of many is a prediction. A state's shares are as the DFT code divides it among the atoms, and another division would give other shares.", "zero_of_the_shifts": "The blank only adds HfO₂ to HfO₂, which should shift nothing, yet its vacuum step lies 0.26 ± 0.05 V from that of the stack with no layer, for an unknown cause. So the zero of these shifts is unsure by about that much, and those from the blank were mostly more negative than the measured ones. This layer's mean shift is negative from the blank and positive from the stack with no layer, so the calculation doesn't show which way it moves a threshold.", "threshold_shift_of_all_cells_V": {"mean": -0.051, "standard_error": 0.069, "cells": 128, "mean_from_the_stack_with_no_layer": 0.214}, "r2SCAN": {"vacuum_step_hafnia_less_silica_eV": -0.76, "slab_gap_eV": 4.143, "highest_filled_state_shares": {"Si": 0.0, "O": 0.95, "Hf": 0.05, "Be": 0.0, "Ta": 0.0}, "lowest_empty_state_shares": {"Si": 0.01, "O": 0.34, "Hf": 0.04, "Be": 0.01, "Ta": 0.59}, "threshold_shift_V": -0.856, "largest_force_left_eV_per_angstrom": 0.666, "dopants": {"Be": {"effective_coordination_number": 3.13, "oxygen_bond_angstrom": 1.556, "share_of_its_oxygens_on_Si": 0.43, "share_of_its_oxygens_on_Hf": 0.57}, "Ta": {"effective_coordination_number": 4.97, "oxygen_bond_angstrom": 1.932, "share_of_its_oxygens_on_Si": 0.35, "share_of_its_oxygens_on_Hf": 0.5}}, "Si_O_Si_bridges": 40, "oxygens_on_one_Si": 15, "O_O_bonds": 0}, "structure_from_the_learned_potentials": {"cell_angstrom": [10.5, 10.5, 29.0], "elements": "Si O Si O O O O O O Si O O O O Si Si O Si O Si O O O O Si O Si Si O O Si O O Si Si Si O O O Si O Si O O O Si Si Si Si O O O O O O O O O O O Si Si O O Si O O Si O O O O Hf O O O O O O O O O O O Hf Hf Hf O Hf O O O O O Hf Hf O O Hf O Hf O O O Hf O O O O Hf Hf O O Hf O O O O Hf Hf O O Hf Hf O O Hf O O Hf O O O Hf Hf O O O Hf O Hf O Hf O O Be Ta O O O O Ta Ta O O O O Ta O Be O O O O O O Ta O Ta", "tags": "1110101011001010111000011000011000001001101011011110011011100010000111001111212221121112122211122121222212112221222121112112111221111221122122221111111111111111111111111", "positions_angstrom": [[5.059, 9.596, 11.248], [3.583, 7.215, 15.196], [2.766, 8.113, 12.529], [9.895, 1.526, 6.093], [5.084, 2.174, 12.7], [2.95, 8.216, 5.371], [4.244, 0.477, 10.921], [3.954, 6.67, 8.796], [10.013, 2.027, 15.568], [1.059, 1.774, 16.062], [7.539, 0.433, 5.324], [5.524, 9.154, 5.296], [3.199, 6.562, 12.829], [8.316, 4.594, 7.736], [7.914, 9.413, 11.357], [4.426, 3.384, 8.619], [5.959, 6.55, 12.235], [6.973, 5.314, 8.532], [0.682, 3.967, 13.164], [0.412, 2.685, 6.636], [1.203, 8.597, 7.282], [1.874, 0.763, 8.26], [1.94, 2.366, 6.22], [6.373, 6.828, 8.113], [7.398, 6.332, 11.494], [10.326, 4.081, 6.071], [7.068, 9.426, 5.766], [8.041, 10.284, 8.366], [0.317, 2.795, 8.265], [5.301, 8.668, 9.915], [1.393, 2.47, 13.23], [9.375, 7.399, 7.316], [2.1, 6.208, 6.865], [9.219, 7.242, 5.699], [4.06, 9.236, 6.025], [2.875, 1.327, 7.07], [1.334, 2.57, 17.432], [3.12, 4.274, 8.29], [8.546, 5.795, 5.374], [5.577, 2.903, 14.043], [6.477, 9.84, 11.983], [1.636, 7.568, 6.092], [7.989, 7.799, 11.175], [5.764, 4.244, 8.265], [7.313, 5.456, 10.11], [4.049, 2.003, 11.478], [8.265, 1.59, 6.201], [5.072, 7.799, 8.567], [0.901, 7.115, 10.487], [4.386, 2.966, 10.197], [7.757, 10.125, 9.885], [0.289, 7.352, 5.166], [3.415, 0.221, 6.026], [0.167, 6.321, 11.65], [1.977, 8.147, 11.118], [9.588, 9.929, 8.03], [8.334, 5.507, 12.528], [2.592, 2.387, 12.094], [9.161, 9.995, 12.105], [7.849, 1.303, 7.78], [10.303, 8.498, 8.08], [2.657, 5.803, 8.34], [1.519, 6.028, 9.45], [7.112, 9.356, 7.398], [8.732, 4.411, 6.192], [4.313, 8.902, 7.577], [8.168, 8.371, 5.165], [0.662, 1.432, 9.043], [0.317, 1.361, 12.948], [10.427, 8.074, 9.611], [4.19, 2.051, 7.716], [7.878, 3.098, 5.7], [4.443, 10.078, 18.382], [4.268, 3.232, 20.382], [6.104, 0.78, 18.34], [7.649, 3.291, 16.814], [0.814, 4.254, 23.834], [3.447, 7.074, 17.958], [4.315, 4.254, 23.835], [0.815, 9.503, 23.835], [9.567, 1.845, 21.825], [4.238, 0.706, 20.214], [0.924, 3.199, 20.073], [7.815, 9.502, 23.834], [7.781, 10.094, 18.424], [2.354, 8.872, 15.612], [6.062, 7.337, 19.698], [4.316, 9.502, 23.835], [2.63, 7.68, 19.707], [6.066, 9.82, 22.015], [6.064, 1.847, 21.825], [9.566, 9.819, 22.014], [0.673, 8.464, 19.818], [9.367, 8.828, 18.096], [0.91, 4.515, 18.521], [2.565, 8.352, 23.406], [4.312, 7.062, 23.772], [2.508, 9.505, 18.584], [9.566, 3.103, 23.407], [1.959, 2.283, 14.775], [4.316, 5.688, 22.305], [7.818, 4.253, 23.835], [7.818, 7.061, 23.775], [4.317, 1.813, 23.782], [9.451, 7.384, 19.609], [2.565, 4.572, 22.016], [7.72, 8.51, 19.896], [4.142, 9.269, 16.455], [9.566, 4.567, 22.012], [6.066, 3.102, 23.408], [9.566, 8.352, 23.406], [7.856, 0.722, 20.189], [0.816, 7.061, 23.779], [4.317, 0.44, 22.309], [2.56, 7.098, 21.821], [4.341, 5.952, 20.184], [0.816, 1.812, 23.781], [9.3, 5.218, 15.078], [7.688, 4.659, 18.369], [0.545, 9.95, 18.344], [2.567, 1.85, 21.827], [4.443, 8.597, 19.977], [9.561, 2.174, 19.751], [2.566, 3.104, 23.41], [0.86, 0.714, 20.009], [0.893, 5.993, 19.917], [2.633, 2.105, 19.692], [6.067, 4.57, 22.017], [6.066, 7.096, 21.823], [5.941, 2.132, 19.81], [7.829, 5.934, 20.092], [9.568, 3.783, 18.47], [7.65, 3.235, 19.84], [7.817, 0.438, 22.308], [0.815, 5.689, 22.305], [9.48, 0.868, 18.222], [3.711, 1.648, 17.936], [7.816, 1.811, 23.777], [0.817, 0.44, 22.308], [9.33, 6.209, 17.821], [7.818, 5.687, 22.306], [9.569, 7.095, 21.823], [6.066, 8.353, 23.405], [2.567, 9.824, 22.018], [2.988, 4.135, 18.538], [4.067, 4.559, 19.626], [10.086, 5.489, 13.301], [6.264, 6.22, 17.954], [4.44, 5.144, 16.42], [7.709, 0.303, 16.361], [5.221, 4.485, 13.833], [4.877, 6.309, 13.78], [10.399, 6.415, 16.145], [7.139, 2.476, 14.188], [5.647, 3.665, 18.296], [2.066, 8.996, 13.682], [0.092, 1.002, 10.379], [4.909, 7.242, 16.738], [0.867, 8.05, 16.66], [10.186, 0.559, 11.878], [1.31, 0.164, 16.359], [4.219, 8.803, 12.354], [0.392, 6.904, 14.282], [5.988, 8.66, 17.952], [6.037, 7.021, 15.112], [4.86, 2.537, 15.465], [4.261, 3.438, 17.06], [1.195, 5.265, 16.617], [8.157, 1.944, 15.715]]}, "structure_after_r2SCAN": {"cell_angstrom": [10.5, 10.5, 29.0], "elements": "Si O Si O O O O O O Si O O O O Si Si O Si O Si O O O O Si O Si Si O O Si O O Si Si Si O O O Si O Si O O O Si Si Si Si O O O O O O O O O O O Si Si O O Si O O Si O O O O Hf O O O O O O O O O O O Hf Hf Hf O Hf O O O O O Hf Hf O O Hf O Hf O O O Hf O O O O Hf Hf O O Hf O O O O Hf Hf O O Hf Hf O O Hf O O Hf O O O Hf Hf O O O Hf O Hf O Hf O O Be Ta O O O O Ta Ta O O O O Ta O Be O O O O O O Ta O Ta", "tags": "1110101011001010111000011000011000001001101011011110011011100010000111001111212221121112122211122121222212112221222121112112111221111221122122221111111111111111111111111", "positions_angstrom": [[5.076, 9.466, 11.14], [4.03, 7.379, 15.065], [2.804, 7.867, 12.57], [9.895, 1.526, 6.093], [5.169, 1.83, 12.596], [2.95, 8.216, 5.371], [4.327, 0.354, 10.691], [3.954, 6.67, 8.796], [10.355, 2.093, 15.342], [1.409, 1.835, 15.783], [7.539, 0.433, 5.324], [5.524, 9.154, 5.296], [3.303, 6.34, 12.937], [8.316, 4.594, 7.736], [7.904, 9.337, 11.361], [4.426, 3.384, 8.619], [5.928, 6.469, 12.221], [6.968, 5.308, 8.5], [0.636, 3.693, 12.875], [0.412, 2.685, 6.636], [1.203, 8.597, 7.282], [1.874, 0.763, 8.26], [1.94, 2.366, 6.22], [6.366, 6.786, 7.985], [7.361, 6.261, 11.504], [10.326, 4.081, 6.071], [7.068, 9.426, 5.766], [8.041, 10.284, 8.366], [0.317, 2.795, 8.265], [5.456, 8.571, 9.831], [1.521, 2.297, 12.981], [9.375, 7.399, 7.316], [2.1, 6.208, 6.865], [9.219, 7.242, 5.699], [4.06, 9.236, 6.025], [2.875, 1.327, 7.07], [1.828, 2.715, 17.061], [3.12, 4.274, 8.29], [8.546, 5.795, 5.374], [5.874, 2.664, 13.777], [6.444, 9.709, 11.97], [1.636, 7.568, 6.092], [8.01, 7.718, 11.227], [5.764, 4.244, 8.265], [7.287, 5.475, 10.068], [4.169, 1.843, 11.332], [8.265, 1.59, 6.201], [5.099, 7.755, 8.5], [0.778, 6.969, 10.464], [4.528, 2.918, 10.164], [7.778, 10.069, 9.886], [0.289, 7.352, 5.166], [3.415, 0.221, 6.026], [-0.075, 6.016, 11.388], [1.814, 7.84, 11.305], [9.588, 9.929, 8.03], [8.242, 5.322, 12.506], [2.678, 2.26, 11.82], [9.138, 9.94, 12.122], [7.849, 1.303, 7.78], [10.303, 8.498, 8.08], [2.657, 5.803, 8.34], [1.485, 5.984, 9.398], [7.112, 9.356, 7.398], [8.732, 4.411, 6.192], [4.313, 8.902, 7.577], [8.168, 8.371, 5.165], [0.669, 1.439, 9.054], [0.579, 1.043, 12.87], [10.442, 8.069, 9.607], [4.19, 2.051, 7.716], [7.878, 3.098, 5.7], [4.908, 10.173, 18.134], [4.759, 3.323, 20.088], [6.565, 0.878, 18.049], [7.962, 3.196, 16.589], [1.3, 4.312, 23.51], [4.014, 7.07, 17.61], [4.801, 4.313, 23.51], [1.301, 9.562, 23.511], [10.053, 1.903, 21.501], [4.698, 0.783, 19.907], [1.346, 3.283, 19.725], [8.301, 9.561, 23.51], [8.254, 10.167, 18.162], [2.798, 8.969, 15.578], [6.542, 7.391, 19.396], [4.802, 9.561, 23.51], [3.122, 7.663, 19.353], [6.552, 9.879, 21.691], [6.55, 1.906, 21.501], [10.052, 9.878, 21.69], [1.194, 8.534, 19.551], [9.864, 8.932, 17.854], [1.37, 4.579, 18.138], [3.05, 8.411, 23.081], [4.798, 7.121, 23.448], [2.972, 9.422, 18.058], [10.052, 3.162, 23.083], [2.265, 2.275, 14.456], [4.802, 5.746, 21.98], [8.304, 4.312, 23.511], [8.304, 7.12, 23.451], [4.803, 1.872, 23.457], [9.944, 7.452, 19.296], [3.051, 4.63, 21.692], [8.204, 8.574, 19.617], [4.752, 9.42, 16.169], [10.052, 4.626, 21.688], [6.552, 3.161, 23.084], [10.052, 8.41, 23.082], [8.323, 0.828, 19.885], [1.302, 7.12, 23.454], [4.803, 0.499, 21.985], [3.046, 7.157, 21.497], [4.852, 5.993, 19.842], [1.302, 1.871, 23.456], [9.492, 5.12, 14.973], [8.152, 4.762, 17.963], [1.021, 10.051, 18.136], [3.053, 1.909, 21.502], [4.884, 8.652, 19.667], [9.973, 2.309, 19.437], [3.052, 3.163, 23.085], [1.411, 0.782, 19.722], [1.384, 6.069, 19.531], [3.101, 2.254, 19.44], [6.553, 4.629, 21.692], [6.552, 7.154, 21.499], [6.406, 2.246, 19.496], [8.286, 5.992, 19.744], [10.014, 3.875, 18.1], [8.087, 3.349, 19.463], [8.303, 0.496, 21.983], [1.301, 5.748, 21.981], [9.956, 0.979, 17.951], [4.092, 1.664, 17.666], [8.302, 1.87, 23.453], [1.303, 0.498, 21.984], [9.713, 6.308, 17.491], [8.304, 5.745, 21.981], [10.055, 7.154, 21.499], [6.552, 8.411, 23.08], [3.053, 9.882, 21.693], [3.437, 4.204, 18.242], [4.712, 4.593, 19.17], [10.04, 5.224, 13.105], [6.704, 6.316, 17.597], [4.594, 4.93, 15.631], [8.166, 0.242, 16.103], [5.545, 4.196, 13.416], [4.987, 5.979, 13.836], [10.752, 6.438, 15.777], [7.465, 2.286, 13.872], [5.93, 3.86, 17.968], [2.222, 8.825, 13.737], [0.044, 0.951, 10.347], [5.471, 7.513, 16.435], [1.239, 8.007, 16.335], [10.246, 0.395, 11.833], [1.686, 0.253, 16.155], [4.126, 8.646, 12.099], [0.476, 6.719, 13.861], [6.512, 8.779, 17.705], [6.404, 6.808, 14.9], [5.289, 2.328, 15.276], [4.578, 3.415, 16.705], [1.568, 5.292, 16.215], [8.504, 1.898, 15.44]]}, "run_times": ["melt and quench of 2 cells with the learned potential PET-MAD, 64 runs (169 atoms): 2,091 to 5,476 s each on 4 vCPUs (AMD EPYC, Intel Xeon).", "r²SCAN relaxation, 128 runs (169 atoms): 141 to 1,250 s each on 16 vCPUs (AMD EPYC, Intel Xeon).", "HSE06 single point, 4 runs (169 atoms): 439 to 1,078 s each on 16 vCPUs (AMD EPYC, Intel Xeon)."]}